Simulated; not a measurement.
{"series": "A molecule breaks one of a surface atom's bonds (the etchant: HF; the proton's relay: none; the surface: Si₀.₅Ge₀.₅(100)-(2×1), with one F on each dimer atom; the site: 2; the atom's end groups at first: F; the kind of bond: one to the solid; the earlier steps' gas: F₂)", "what_changes": "the number of earlier steps on that atom, and where an atom has unlike bonds the one that breaks", "about": "These values are gathered from the members' own records, and the series may have further members that aren't given here. A pair of members is compared in the methods that have both. The methods disagree on it if two put it in opposite orders, each by more than any stated margin, and it's otherwise too close to tell if one is within that margin. Signs are counted likewise. A percentage is null where the mean size is within the margin. Agreement between methods doesn't show that they're right.", "quantities": [{"quantity": "the saddle's energy from the gas, in eV", "methods_and_checks": [{"for": ["0, (*Ge)(*GeF)(*Si)SiF, bond to *GeF (a dimer bond)", "2, (*Si)SiF₃, bond to *Si (a back bond)"], "about": "Plane-wave PAW DFT on slabs in the DFT code, with no zero-point terms. A learned potential proposed the structures, r²SCAN+rVV10 converged them, and any other method is a single point on those. Where 17 saddles from the same search were set against experiments, mostly for small molecules on silicon and metals, r²SCAN+rVV10's energy from the gas was off by 0.38 eV on average (70% of their mean size), and too low in 16. Against seven measured activation energies of eliminations from silanes, halodisilanes and germanes in the gas, r²SCAN+rVV10 with zero-point terms was off by 0.18 eV on average (8%), and missed our mark on the changes between like reactions (0.28 eV off, or about 100% of their mean size). On those molecules ωB97M-V (7%) and CCSD(T) (5%) met our marks. The highest step of one atom's removal didn't predict the measured activation energies of eight whole etches of Si and SiO₂, and missed our mark. Three of those, all by halogens or their atoms, had a stage for which no path to a stable product was found, and the other five were off by 0.8 eV on average (about 80%). RPBE has no dispersion term, so can put a state that dispersion binds, as it does a large adsorbed molecule, far too high. The methods' agreement is therefore also counted without it."}, {"for": ["1, (*Ge)(*Si)SiF₂, bond to *Ge (a back bond)"], "about": "Plane-wave PAW DFT on slabs in the DFT code, with no zero-point terms. A learned potential proposed the structures, r²SCAN+rVV10 converged them, and any other method is a single point on those. Where 17 saddles from the same search were set against experiments, mostly for small molecules on silicon and metals, r²SCAN+rVV10's energy from the gas was off by 0.38 eV on average (70% of their mean size), and too low in 16. Against seven measured activation energies of eliminations from silanes, halodisilanes and germanes in the gas, r²SCAN+rVV10 with zero-point terms was off by 0.18 eV on average (8%), and missed our mark on the changes between like reactions (0.28 eV off, or about 100% of their mean size). On those molecules ωB97M-V (7%) and CCSD(T) (5%) met our marks. The highest step of one atom's removal didn't predict the measured activation energies of eight whole etches of Si and SiO₂, and missed our mark. Three of those, all by halogens or their atoms, had a stage for which no path to a stable product was found, and the other five were off by 0.8 eV on average (about 80%). RPBE has no dispersion term, so can put a state that dispersion binds, as it does a large adsorbed molecule, far too high. The methods' agreement is therefore also counted without it. A value “on a cluster” is a hybrid's on the slab, corrected to the named method on a cluster that is cut from it, and so isn't independent of that hybrid's."}], "members": [{"member": "0, (*Ge)(*GeF)(*Si)SiF, bond to *GeF (a dimer bond)", "note": "Its own record lists a doubt. A proton is held on the way by the surface's own F, so the surface helps this path as a base or a relay would. The Si–Ge bond parts before saddle 2, as the proton makes a new HF with a Ge atom's F. That saddle, which sets the barrier, is this HF's splitting on Ge. In intermediate 2 that HF is whole and only hydrogen-bonded, so it can leave instead, having moved an F from Ge to Si. ", "r²SCAN+rVV10": 0.38, "HSE06-D3(BJ)": 0.72, "rev-vdW-DF2": 0.35, "RPBE": 0.96, "ωB97M-V": 0.47}, {"member": "1, (*Ge)(*Si)SiF₂, bond to *Ge (a back bond)", "note": "Its own record lists a doubt. A proton is held on the way by the surface's own F, so the surface helps this path as a base or a relay would. The Si–Ge bond parts before saddle 2, as the proton makes a new HF with a Ge atom's F. That saddle, which sets the barrier, is this HF's splitting on Ge. ", "r²SCAN+rVV10": 0.63, "CCSD(T) on a cluster": 0.92, "HSE06-D3(BJ)": 0.96, "rev-vdW-DF2": 0.69, "RPBE": 1.18, "ωB97M-V": 0.82}, {"member": "2, (*Si)SiF₃, bond to *Si (a back bond)", "note": "No path was found. Earlier steps left its group in a pit, and the value includes the relief of any strain there."}], "agreement": {"margin": 0.03, "all methods but RPBE and CCSD(T) on a cluster": {"on_each_member's_sign": {"agree": 2, "disagree": 0}, "on_each_pair's_order": {"agree": 1, "disagree": 0}}, "all methods": {"on_each_member's_sign": {"agree": 2, "disagree": 0}, "on_each_pair's_order": {"agree": 1, "disagree": 0}}, "HSE06-D3(BJ) against r²SCAN+rVV10": {"on_each_member's_sign": {"agree": 2, "disagree": 0}, "on_each_pair's_order": {"agree": 1, "disagree": 0}, "mean_difference": 0.335, "mean_absolute_difference_as_percent_of_the_mean_size": 66.3, "mean_absolute_difference_in_changes_between_members_as_percent_of_their_mean_size": 4.0}, "rev-vdW-DF2 against r²SCAN+rVV10": {"on_each_member's_sign": {"agree": 2, "disagree": 0}, "on_each_pair's_order": {"agree": 1, "disagree": 0}, "mean_difference": 0.015, "mean_absolute_difference_as_percent_of_the_mean_size": 8.9, "mean_absolute_difference_in_changes_between_members_as_percent_of_their_mean_size": 36.0}, "ωB97M-V against r²SCAN+rVV10": {"on_each_member's_sign": {"agree": 2, "disagree": 0}, "on_each_pair's_order": {"agree": 1, "disagree": 0}, "mean_difference": 0.14, "mean_absolute_difference_as_percent_of_the_mean_size": 27.7, "mean_absolute_difference_in_changes_between_members_as_percent_of_their_mean_size": 40.0}, "RPBE against r²SCAN+rVV10": {"on_each_member's_sign": {"agree": 2, "disagree": 0}, "on_each_pair's_order": {"agree": 1, "disagree": 0}, "mean_difference": 0.565, "mean_absolute_difference_as_percent_of_the_mean_size": 111.9, "mean_absolute_difference_in_changes_between_members_as_percent_of_their_mean_size": 12.0}}}, {"quantity": "the adsorption energy, in eV", "methods_and_checks": [{"for": ["0, (*Ge)(*GeF)(*Si)SiF, bond to *GeF (a dimer bond)", "2, (*Si)SiF₃, bond to *Si (a back bond)"], "about": "Plane-wave PAW DFT on slabs in the DFT code, with no zero-point terms. A learned potential proposed the structures, r²SCAN+rVV10 converged them, and any other method is a single point on those. Where 17 saddles from the same search were set against experiments, mostly for small molecules on silicon and metals, r²SCAN+rVV10's energy from the gas was off by 0.38 eV on average (70% of their mean size), and too low in 16. Against seven measured activation energies of eliminations from silanes, halodisilanes and germanes in the gas, r²SCAN+rVV10 with zero-point terms was off by 0.18 eV on average (8%), and missed our mark on the changes between like reactions (0.28 eV off, or about 100% of their mean size). On those molecules ωB97M-V (7%) and CCSD(T) (5%) met our marks. The highest step of one atom's removal didn't predict the measured activation energies of eight whole etches of Si and SiO₂, and missed our mark. Three of those, all by halogens or their atoms, had a stage for which no path to a stable product was found, and the other five were off by 0.8 eV on average (about 80%). RPBE has no dispersion term, so can put a state that dispersion binds, as it does a large adsorbed molecule, far too high. The methods' agreement is therefore also counted without it."}, {"for": ["1, (*Ge)(*Si)SiF₂, bond to *Ge (a back bond)"], "about": "Plane-wave PAW DFT on slabs in the DFT code, with no zero-point terms. A learned potential proposed the structures, r²SCAN+rVV10 converged them, and any other method is a single point on those. Where 17 saddles from the same search were set against experiments, mostly for small molecules on silicon and metals, r²SCAN+rVV10's energy from the gas was off by 0.38 eV on average (70% of their mean size), and too low in 16. Against seven measured activation energies of eliminations from silanes, halodisilanes and germanes in the gas, r²SCAN+rVV10 with zero-point terms was off by 0.18 eV on average (8%), and missed our mark on the changes between like reactions (0.28 eV off, or about 100% of their mean size). On those molecules ωB97M-V (7%) and CCSD(T) (5%) met our marks. The highest step of one atom's removal didn't predict the measured activation energies of eight whole etches of Si and SiO₂, and missed our mark. Three of those, all by halogens or their atoms, had a stage for which no path to a stable product was found, and the other five were off by 0.8 eV on average (about 80%). RPBE has no dispersion term, so can put a state that dispersion binds, as it does a large adsorbed molecule, far too high. The methods' agreement is therefore also counted without it. A value “on a cluster” is a hybrid's on the slab, corrected to the named method on a cluster that is cut from it, and so isn't independent of that hybrid's."}], "members": [{"member": "0, (*Ge)(*GeF)(*Si)SiF, bond to *GeF (a dimer bond)", "note": "Its own record lists a doubt.", "r²SCAN+rVV10": -0.58, "HSE06-D3(BJ)": -0.47, "rev-vdW-DF2": -0.49, "RPBE": -0.12, "ωB97M-V": -0.57}, {"member": "1, (*Ge)(*Si)SiF₂, bond to *Ge (a back bond)", "note": "Its own record lists a doubt.", "r²SCAN+rVV10": -0.54, "CCSD(T) on a cluster": -0.46, "HSE06-D3(BJ)": -0.42, "rev-vdW-DF2": -0.44, "RPBE": -0.08, "ωB97M-V": -0.51}, {"member": "2, (*Si)SiF₃, bond to *Si (a back bond)", "note": "Its own record lists a doubt. Earlier steps left its group in a pit, and the value includes the relief of any strain there.", "r²SCAN+rVV10": -0.54, "HSE06-D3(BJ)": -0.41, "rev-vdW-DF2": -0.43, "RPBE": 0.02, "ωB97M-V": -0.53}], "agreement": {"margin": 0.03, "all methods but RPBE and CCSD(T) on a cluster": {"on_each_member's_sign": {"agree": 3, "disagree": 0}, "on_each_pair's_order": {"agree": 2, "disagree": 0, "too_close_to_tell": 1}}, "all methods": {"on_each_member's_sign": {"agree": 2, "disagree": 0, "too_close_to_tell": 1}, "on_each_pair's_order": {"agree": 2, "disagree": 0, "too_close_to_tell": 1}}, "HSE06-D3(BJ) against r²SCAN+rVV10": {"on_each_member's_sign": {"agree": 3, "disagree": 0}, "on_each_pair's_order": {"agree": 2, "disagree": 0, "too_close_to_tell": 1}, "mean_difference": 0.12, "mean_absolute_difference_as_percent_of_the_mean_size": 21.7, "mean_absolute_difference_in_changes_between_members_as_percent_of_their_mean_size": null}, "rev-vdW-DF2 against r²SCAN+rVV10": {"on_each_member's_sign": {"agree": 3, "disagree": 0}, "on_each_pair's_order": {"agree": 2, "disagree": 0, "too_close_to_tell": 1}, "mean_difference": 0.1, "mean_absolute_difference_as_percent_of_the_mean_size": 18.1, "mean_absolute_difference_in_changes_between_members_as_percent_of_their_mean_size": null}, "ωB97M-V against r²SCAN+rVV10": {"on_each_member's_sign": {"agree": 3, "disagree": 0}, "on_each_pair's_order": {"agree": 2, "disagree": 0, "too_close_to_tell": 1}, "mean_difference": 0.0167, "mean_absolute_difference_as_percent_of_the_mean_size": 3.0, "mean_absolute_difference_in_changes_between_members_as_percent_of_their_mean_size": null}, "RPBE against r²SCAN+rVV10": {"on_each_member's_sign": {"agree": 2, "disagree": 0, "too_close_to_tell": 1}, "on_each_pair's_order": {"agree": 2, "disagree": 0, "too_close_to_tell": 1}, "mean_difference": 0.493, "mean_absolute_difference_as_percent_of_the_mean_size": 89.2, "mean_absolute_difference_in_changes_between_members_as_percent_of_their_mean_size": null}}}, {"quantity": "the reaction energy, in eV", "methods_and_checks": [{"for": ["0, (*Ge)(*GeF)(*Si)SiF, bond to *GeF (a dimer bond)", "2, (*Si)SiF₃, bond to *Si (a back bond)"], "about": "Plane-wave PAW DFT on slabs in the DFT code, with no zero-point terms. A learned potential proposed the structures, r²SCAN+rVV10 converged them, and any other method is a single point on those. Where 17 saddles from the same search were set against experiments, mostly for small molecules on silicon and metals, r²SCAN+rVV10's energy from the gas was off by 0.38 eV on average (70% of their mean size), and too low in 16. Against seven measured activation energies of eliminations from silanes, halodisilanes and germanes in the gas, r²SCAN+rVV10 with zero-point terms was off by 0.18 eV on average (8%), and missed our mark on the changes between like reactions (0.28 eV off, or about 100% of their mean size). On those molecules ωB97M-V (7%) and CCSD(T) (5%) met our marks. The highest step of one atom's removal didn't predict the measured activation energies of eight whole etches of Si and SiO₂, and missed our mark. Three of those, all by halogens or their atoms, had a stage for which no path to a stable product was found, and the other five were off by 0.8 eV on average (about 80%). RPBE has no dispersion term, so can put a state that dispersion binds, as it does a large adsorbed molecule, far too high. The methods' agreement is therefore also counted without it."}, {"for": ["1, (*Ge)(*Si)SiF₂, bond to *Ge (a back bond)"], "about": "Plane-wave PAW DFT on slabs in the DFT code, with no zero-point terms. A learned potential proposed the structures, r²SCAN+rVV10 converged them, and any other method is a single point on those. Where 17 saddles from the same search were set against experiments, mostly for small molecules on silicon and metals, r²SCAN+rVV10's energy from the gas was off by 0.38 eV on average (70% of their mean size), and too low in 16. Against seven measured activation energies of eliminations from silanes, halodisilanes and germanes in the gas, r²SCAN+rVV10 with zero-point terms was off by 0.18 eV on average (8%), and missed our mark on the changes between like reactions (0.28 eV off, or about 100% of their mean size). On those molecules ωB97M-V (7%) and CCSD(T) (5%) met our marks. The highest step of one atom's removal didn't predict the measured activation energies of eight whole etches of Si and SiO₂, and missed our mark. Three of those, all by halogens or their atoms, had a stage for which no path to a stable product was found, and the other five were off by 0.8 eV on average (about 80%). RPBE has no dispersion term, so can put a state that dispersion binds, as it does a large adsorbed molecule, far too high. The methods' agreement is therefore also counted without it. A value “on a cluster” is a hybrid's on the slab, corrected to the named method on a cluster that is cut from it, and so isn't independent of that hybrid's."}], "members": [{"member": "0, (*Ge)(*GeF)(*Si)SiF, bond to *GeF (a dimer bond)", "note": "Its own record lists a doubt.", "r²SCAN+rVV10": -1.78, "HSE06-D3(BJ)": -1.51, "rev-vdW-DF2": -1.53, "RPBE": -0.96, "ωB97M-V": -1.86}, {"member": "1, (*Ge)(*Si)SiF₂, bond to *Ge (a back bond)", "note": "Its own record lists a doubt.", "r²SCAN+rVV10": -1.11, "CCSD(T) on a cluster": -1.06, "HSE06-D3(BJ)": -0.84, "rev-vdW-DF2": -0.85, "RPBE": -0.44, "ωB97M-V": -1.09}, {"member": "2, (*Si)SiF₃, bond to *Si (a back bond)", "note": "Its own record lists a doubt. Earlier steps left its group in a pit, and the value includes the relief of any strain there.", "r²SCAN+rVV10": -1.34, "HSE06-D3(BJ)": -1.29, "rev-vdW-DF2": -1.33, "RPBE": -1.99, "ωB97M-V": -1.32}], "agreement": {"margin": 0.03, "all methods but RPBE and CCSD(T) on a cluster": {"on_each_member's_sign": {"agree": 3, "disagree": 0}, "on_each_pair's_order": {"agree": 3, "disagree": 0}}, "all methods": {"on_each_member's_sign": {"agree": 3, "disagree": 0}, "on_each_pair's_order": {"agree": 2, "disagree": 1}}, "HSE06-D3(BJ) against r²SCAN+rVV10": {"on_each_member's_sign": {"agree": 3, "disagree": 0}, "on_each_pair's_order": {"agree": 3, "disagree": 0}, "mean_difference": 0.197, "mean_absolute_difference_as_percent_of_the_mean_size": 13.9, "mean_absolute_difference_in_changes_between_members_as_percent_of_their_mean_size": 32.8}, "rev-vdW-DF2 against r²SCAN+rVV10": {"on_each_member's_sign": {"agree": 3, "disagree": 0}, "on_each_pair's_order": {"agree": 3, "disagree": 0}, "mean_difference": 0.173, "mean_absolute_difference_as_percent_of_the_mean_size": 12.3, "mean_absolute_difference_in_changes_between_members_as_percent_of_their_mean_size": 37.3}, "ωB97M-V against r²SCAN+rVV10": {"on_each_member's_sign": {"agree": 3, "disagree": 0}, "on_each_pair's_order": {"agree": 3, "disagree": 0}, "mean_difference": -0.0133, "mean_absolute_difference_as_percent_of_the_mean_size": 2.8, "mean_absolute_difference_in_changes_between_members_as_percent_of_their_mean_size": 14.9}, "RPBE against r²SCAN+rVV10": {"on_each_member's_sign": {"agree": 3, "disagree": 0}, "on_each_pair's_order": {"agree": 2, "disagree": 1}, "mean_difference": 0.28, "mean_absolute_difference_as_percent_of_the_mean_size": 50.6, "mean_absolute_difference_in_changes_between_members_as_percent_of_their_mean_size": 219.4}}}]}